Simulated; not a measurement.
{"formula": "Ba2BiSbO6", "space_group": "R-3", "property": "infrared spectrum", "method": {"name": "r²SCAN, from the harmonic vibrations at Γ and the Born charges", "program": "dft", "known_error": "In our tests of r²SCAN on 200 measured infrared and Raman lines of 41 crystals, half of the frequencies were within 1.6% and nine in ten within 7%, soft ones worst, but no intensity was compared with a measurement."}, "notes": ["By symmetry, the optical modes are 4Ag + 4Eg, seen in Raman spectra alone; and 5Au + 5Eu, seen in infrared spectra alone.", "Only a few kinds of bond are examined in naming a mode's motion, so it may also stretch others.", "The lines are at their harmonic, transverse frequencies. Stability away from Γ wasn't calculated. Intensities are areas, averaged over directions and for a mole of the formula as it's written. A relative one has the largest as 100, and is null where symmetry forbids the line. Brackets give the direction of the field that is absorbed. Only the main shares of the kinetic energy are given.", "The values leave out spin–orbit coupling.", "The remaining notes are on the crystal's structure and ground state.", "With spin–orbit coupling a gap in r²SCAN is usually too narrow, so it needn't be nearer the real one than the gap without."], "caution": "Some of these results are doubtful; see the notes after them.", "values": {"infrared_active_lines": 10, "strongest_line_cm-1": 511, "its_intensity_km_per_mol": 3080, "total_intensity_km_per_mol": 10739, "highest_polar_longitudinal_frequency_cm-1": 649, "lines": [{"frequency_cm-1": 25, "symmetry": "Eg", "relative_intensity": null, "raman_active": true, "kinetic_energy": "O 92%", "motion": "turns SbO₆ groups"}, {"frequency_cm-1": 93, "symmetry": "Ag", "relative_intensity": null, "raman_active": true, "kinetic_energy": "Ba 99%"}, {"frequency_cm-1": 96, "symmetry": "Au (∥ c)", "relative_intensity": 12, "raman_active": false, "kinetic_energy": "Ba 59%, O 20%"}, {"frequency_cm-1": 112, "symmetry": "Eu (⊥ c)", "relative_intensity": 7, "raman_active": false, "kinetic_energy": "Ba 59%, Bi 26%"}, {"frequency_cm-1": 112, "symmetry": "Eg", "relative_intensity": null, "raman_active": true, "kinetic_energy": "Ba 92%"}, {"frequency_cm-1": 140, "symmetry": "Au (∥ c)", "relative_intensity": 24, "raman_active": false, "kinetic_energy": "Bi 56%, O 34%"}, {"frequency_cm-1": 144, "symmetry": "Eu (⊥ c)", "relative_intensity": 66, "raman_active": false, "kinetic_energy": "O 44%, Bi 41%"}, {"frequency_cm-1": 150, "symmetry": "Ag", "relative_intensity": null, "raman_active": true, "kinetic_energy": "O 100%", "motion": "turns SbO₆ groups"}, {"frequency_cm-1": 211, "symmetry": "Eu (⊥ c)", "relative_intensity": 2, "raman_active": false, "kinetic_energy": "O 96%", "motion": "bends SbO₆ groups"}, {"frequency_cm-1": 252, "symmetry": "Au (∥ c)", "relative_intensity": 2, "raman_active": false, "kinetic_energy": "O 100%", "motion": "bends SbO₆ groups"}, {"frequency_cm-1": 299, "symmetry": "Au (∥ c)", "relative_intensity": 23, "raman_active": false, "kinetic_energy": "Sb 57%, O 39%", "motion": "bends SbO₆ groups"}, {"frequency_cm-1": 309, "symmetry": "Eu (⊥ c)", "relative_intensity": 61, "raman_active": false, "kinetic_energy": "Sb 51%, O 46%", "motion": "bends SbO₆ groups"}, {"frequency_cm-1": 329, "symmetry": "Ag", "relative_intensity": null, "raman_active": true, "kinetic_energy": "O 99%", "motion": "bends SbO₆ groups"}, {"frequency_cm-1": 349, "symmetry": "Eg", "relative_intensity": null, "raman_active": true, "kinetic_energy": "O 100%", "motion": "bends SbO₆ groups"}, {"frequency_cm-1": 504, "symmetry": "Au (∥ c)", "relative_intensity": 53, "raman_active": false, "kinetic_energy": "O 93%", "motion": "stretches Sb–O antisymmetrically"}, {"frequency_cm-1": 511, "symmetry": "Eu (⊥ c)", "relative_intensity": 100, "raman_active": false, "kinetic_energy": "O 94%", "motion": "stretches Sb–O antisymmetrically"}, {"frequency_cm-1": 526, "symmetry": "Eg", "relative_intensity": null, "raman_active": true, "kinetic_energy": "O 100%", "motion": "stretches Sb–O antisymmetrically"}, {"frequency_cm-1": 685, "symmetry": "Ag", "relative_intensity": null, "raman_active": true, "kinetic_energy": "O 100%", "motion": "stretches Sb–O symmetrically"}]}, "structure": {"cell": {"a": 6.08, "c": 14.73}, "sites": [["Ba", "6c", 0, 0, 0.251], ["Bi", "3a", 0, 0, 0], ["Sb", "3b", 0, 0, 0.5], ["O", "18f", 0.027, 0.4679, 0.2448]], "relaxed_in": "r²SCAN", "starting_structure": "a measured one from the Crystallography Open Database"}, "ground_state": {"method": "r²SCAN", "program": "dft", "energy_above_hull_meV_per_atom": 0, "magnetic_order": "none"}, "notes_on_the_results": {"notes": ["The Born charges, as means over directions and each element's atoms, are 2.74 for Ba, 4.88 for Bi, 5.77 for Sb and −2.69 for O. A line's dipole needn't follow from the mean Born charges, since their principal values run from −4.26 to −1.85 for O.", "The lowest vibration at Γ, at 25 cm⁻¹, is too near zero to tell whether the crystal would distort.", "The remaining notes are on the crystal's structure and ground state.", "Without spin–orbit coupling, a wide gap in r²SCAN of an oxide of Bi is typically within about 10% of the measured edge of absorption."]}, "run_times": {"this_property": ["r²SCAN DFPT Γ-point phonons, permittivity and Born charges with their ground state (10 atoms, 4×4×4 k-mesh, further k-points of its own for the field's response): 26 s on 16 vCPUs (AMD EPYC)."]}}